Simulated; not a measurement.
{"formula": "CaMg5P4", "space_group": "P-3m1", "property": "phonon spectrum", "method": {"name": "harmonic phonons by finite displacements in r²SCAN", "program": "The DFT code for the forces and phonopy 4.13 for the interpolation, with our own scripts for the force constants and sums", "known_error": "In our tests of r²SCAN on insulators without moments, the highest optical frequency at Γ, without any longitudinal shift, was typically 1.3% from the measured one (91 crystals) and the entropy at 298 K 1.2% (62), with nine in ten within about 6 and 4%, but one soft polar mode was 30% too low."}, "notes": ["The force constants are from frozen waves at 4 distinct wavevectors, on a superlattice that is at least 8 Å across.", "The LO–TO splitting is from Born charges and ε∞ found by perturbation theory with r²SCAN.", "The optical frequencies at Γ are without the shift of the longitudinal modes.", "On a superlattice under 10 Å across the displacements may be off by 5% or more, since it has few of the long waves on which they rest.", "The sums over the modes are given whether or not the crystal survives to each temperature, and leave out anharmonicity and thermal expansion.", "An instability between the calculated wavevectors could be missed, as could a weak one to a uniform strain.", "The Debye temperature is that of a Debye spectrum with the same mean frequency, and can lie far from the usual one, which rests on the sound waves.", "The dispersion's lines are in the reciprocal axes of the conventional cell, and run from Γ up to the wave that doubles the primitive cell. A point with * is interpolated, which is least sure for the lowest branches, and can make a real mode imaginary. At ζ = 0 the longitudinal modes have their shift for that direction. On a superlattice under 10 Å across, a low mode with * can be off by half or more, as one was in our test of HfVGe.", "The remaining notes are on the crystal's structure and ground state.", "The gap in r²SCAN is typically 20 to 30% too narrow, by our tests."], "values": {"has_imaginary_modes": false, "highest_frequency_cm-1": 411, "optical_frequencies_at_gamma_cm-1": [89, 89, 101, 101, 144, 155, 155, 169, 169, 182, 192, 192, 213, 264, 268, 277, 303, 314, 326, 326, 327, 327, 339, 339, 340, 340, 357], "highest_longitudinal_frequency_at_gamma_cm-1": 411, "frequencies_at_zone_boundary_cm-1": {"A": [44, 44, 56, 56, 82, 84, 128, 128, 136, 136, 179, 179, 189, 189, 226, 234, 267, 268, 302, 306, 326, 326, 327, 327, 339, 339, 340, 340, 356, 357], "L": [104, 106, 113, 137, 142, 147, 151, 158, 186, 189, 195, 198, 198, 213, 223, 231, 242, 245, 280, 281, 314, 316, 318, 323, 338, 338, 341, 343, 361, 376], "M": [105, 105, 106, 136, 146, 151, 152, 164, 173, 196, 198, 198, 199, 218, 218, 229, 229, 254, 275, 288, 313, 313, 318, 323, 336, 339, 341, 345, 356, 379]}, "dispersion_cm-1": {"(ζ, 0, 0)": {"ζ = 0": [0, 0, 0, 89, 89, 101, 104, 144, 155, 169, 169, 182, 183, 192, 192, 213, 264, 268, 277, 303, 314, 326, 326, 327, 335, 339, 340, 340, 357, 411], "ζ = 1/4*": [77, 90, 98, 103, 130, 143, 148, 153, 174, 184, 187, 189, 190, 200, 210, 231, 238, 252, 267, 271, 296, 298, 322, 326, 337, 340, 341, 358, 380, 394], "ζ = 1/2": [105, 105, 106, 136, 146, 151, 152, 164, 173, 196, 198, 198, 199, 218, 218, 229, 229, 254, 275, 288, 313, 313, 318, 323, 336, 339, 341, 345, 356, 379]}, "(ζ, ζ, 0)": {"ζ = 0": [0, 0, 0, 89, 89, 101, 104, 144, 155, 169, 169, 182, 183, 192, 192, 213, 264, 268, 277, 303, 314, 326, 326, 327, 335, 339, 340, 340, 357, 411], "ζ = 1/3*": [104, 120, 120, 156, 156, 156, 171, 183, 190, 190, 195, 195, 211, 211, 228, 228, 244, 244, 280, 280, 291, 291, 334, 335, 335, 340, 348, 348, 350, 352], "ζ = 1/2": [105, 105, 106, 136, 146, 151, 152, 164, 173, 196, 198, 198, 199, 218, 218, 229, 229, 254, 275, 288, 313, 313, 318, 323, 336, 339, 341, 345, 356, 379]}, "(0, 0, ζ)": {"ζ = 0": [0, 0, 0, 89, 89, 101, 101, 144, 155, 155, 169, 169, 182, 192, 192, 264, 267, 277, 279, 313, 326, 326, 327, 327, 339, 339, 340, 340, 355, 357], "ζ = 1/4*": [25, 25, 42, 73, 73, 115, 115, 121, 147, 147, 174, 174, 190, 190, 202, 254, 267, 268, 293, 311, 326, 326, 327, 327, 339, 339, 340, 340, 355, 357], "ζ = 1/2": [44, 44, 56, 56, 82, 84, 128, 128, 136, 136, 179, 179, 189, 189, 226, 234, 267, 268, 302, 306, 326, 326, 327, 327, 339, 339, 340, 340, 356, 357]}}, "density_of_states": {"bin_width_cm-1": 25, "percent_of_modes": [0, 0, 1, 3, 8, 7, 9, 13, 10, 8, 6, 4, 7, 16, 6, 3, 0]}, "mean_frequency_cm-1": 234, "mean_frequency_by_element_cm-1": {"Ca": 171, "Mg": 237, "P": 245}, "debye_temperature_of_the_mean_frequency_K": 449, "widest_gap_cm-1": 0, "zero_point_energy_meV_per_atom": 43.5, "vibrational_free_energy_meV_per_atom": {"50 K": 43, "100 K": 42, "200 K": 29, "298 K": 8, "600 K": -100, "1000 K": -301}, "vibrational_entropy_J_per_K_mol_atoms": {"50 K": 1.3, "100 K": 6.1, "200 K": 17.0, "298 K": 25.4, "600 K": 41.8, "1000 K": 54.3}, "isochoric_heat_capacity_J_per_K_mol_atoms": {"50 K": 3.5, "100 K": 11.3, "200 K": 19.5, "298 K": 22.2, "600 K": 24.2, "1000 K": 24.7}, "isochoric_specific_heat_at_298_K_J_per_g_K": 0.778, "mean_on_site_force_constant_N_per_m": {"Ca": 74, "Mg": 93, "P": 122}, "rms_displacement_along_one_axis_at_298_K_Å": {"Ca": 0.093, "Mg": 0.104, "P": 0.087}, "rms_displacement_along_one_axis_at_0_K_Å": {"Ca": 0.052, "Mg": 0.06, "P": 0.051}, "rms_displacement_by_axis_at_298_K_Å": {"Ca": {"c": 0.091, "perpendicular to c": 0.094}, "Mg": {"c": 0.103, "perpendicular to c": 0.104}, "P": {"c": 0.087, "perpendicular to c": 0.087}}}, "structure": {"cell": {"a": 4.188, "c": 13.488}, "sites": [["Ca", "1a", 0, 0, 0], ["Mg", "1b", 0, 0, 0.5], ["Mg", "2d", "1/3", "2/3", 0.1894], ["Mg", "2d", "1/3", "2/3", 0.6709], ["P", "2d", "1/3", "2/3", 0.3864], ["P", "2d", "1/3", "2/3", 0.8684]], "relaxed_in": "r²SCAN", "starting_structure": "a calculated one, made by putting other elements into a structure from the Materials Project or the Crystallography Open Database and relaxing it with the learned potential PET-OMat"}, "ground_state": {"method": "r²SCAN", "program": "dft", "energy_above_hull_meV_per_atom": 21, "magnetic_order": "none"}, "notes_on_the_results": {"notes": ["The zone's boundary is listed only where a wave doubles the cell. The softest mode there has 44% of its kinetic energy on P, 33% on Mg and 23% on Ca, and moves the atoms mostly perpendicular to c.", "The spectrum has no gap wider than 6 cm⁻¹."]}, "run_times": {"this_property": ["r²SCAN single point (10 atoms, 256 k-points): 12 s on 4 vCPUs (AMD EPYC).", "r²SCAN single point, 39 runs: from 10 s (10 atoms, 256 k-points) to 26 s (20 atoms, 128 k-points) on 16 vCPUs (AMD EPYC), summing to 11 min.", "r²SCAN DFPT permittivity and Born charges with their ground state (10 atoms, 98 k-points, further k-points of its own for the field's response): 18 s on 16 vCPUs (AMD EPYC).", "phonopy, phonon spectrum and thermal properties from given force constants (10 atoms): 2 s on 4 vCPUs (AMD EPYC).", "phonopy, phonon density of states from given force constants (10 atoms): 2 s on 4 vCPUs (AMD EPYC).", "phonopy, phonon dispersion from given force constants (10 atoms): 1 s on 4 vCPUs (AMD EPYC).", "Together these used 3.2 vCPU-hours."]}}